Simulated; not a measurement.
{"material": "amorphous Al₅₃Ba₂₂Hf₁₃Sr₁₂ oxide", "nominal_atomic_percent": {"Al": 22.13, "Ba": 9.19, "Hf": 5.43, "O": 58.25, "Sr": 5.01}, "how_its_cells_were_made": "The learned potential PET-MAD-S 1.6 cooled 6 melts of about 99 atoms (starting temperature 3700 to 4200 K) at 82 to 92 K/ps, with its pressure corrected to DFT's, to 45% of their starting temperature, and then to 300 K in a few ps. VASP, in r²SCAN+rVV10 without spin, then relaxed each glass's atoms and volume at 0 K. Springs kept the hot anions from pairing. So fast a quench leaves more disorder than a real glass has, and the composition may really crystallise or unmix.", "cells": 6, "density": {"method": "The volume that VASP's r²SCAN+rVV10 gave after the learned potential's quench.", "known_error": "It was 4% from the measured density (root mean square) in 45 oxide glasses and dense films.", "g_per_cm3": 4.74}, "thermal_conductivity": {"method": "Calculated by the harmonic theory of Allen and Feldman, in r²SCAN+rVV10 without spin, by our plane-wave PAW DFT code. That relaxed each cell's atoms again at its volume, to 0.003 eV/Å, and found its force constants by perturbation theory, at 500 eV and Γ. They were interpolated to 4×4×4 wavevectors, with the long-ranged forces of the Born charges. A mode's diffusivity sums its couplings to the others by the heat flux, and we gave that sum's delta function a Gaussian's standard deviation of 1.1 to 1.2 meV, which is four spacings of the lower half of the modes. The modes have Bose–Einstein statistics, and the structure is frozen at every temperature. Anharmonicity, the long free paths of sound waves, any electrons' heat and a film's interfaces are left out.", "known_error": "It usually reads low, and it failed its check on films. For about 55 bulk oxide glasses at room temperature, it gave a median 0.8 of the measured value, and 0.65 to 1.1 for eight in ten. About a quarter of those were measured as diffusivities, which we multiplied by our own heat capacities. For 19 oxide and nitride films the median was 0.8 too, but that range was 0.5 to 1.6, and it predicted the changes between one laboratory's films no better than assuming none. In–Zn and In–Ga–Zn oxides read 0.45 to 0.75, and no oxide of Hf or Zr could be checked. Other temperatures are nearly unchecked, and the cold values can be much lower still, as Si₃N₄'s was at 100 K.", "numerical_tests": "In tests on three to fourteen oxide cells each, other k-points, a higher cutoff or HSE06 moved the value at 300 K by under 2%. Twice the atoms moved Al₂O₃'s by 2%, and SiO₂'s by −1 ± 8%. VASP's force constants, with our own sum, agreed within 3% in two cells.", "cautions": ["Some of these results are doubtful; see the notes after them."], "at_300_k_w_per_m_k": 0.652, "its_standard_error_over_the_cells": 0.02, "by_cell_at_300_k_w_per_m_k": {"1": 0.592, "2": 0.675, "3": 0.64, "4": 0.706, "5": 0.641, "6": 0.657}, "thermal_diffusivity_at_300_k_mm2_per_s": 0.318, "by_temperature_w_per_m_k": {"100 K": 0.339, "150 K": 0.459, "200 K": 0.545, "250 K": 0.607, "300 K": 0.652, "400 K": 0.71, "500 K": 0.743, "600 K": 0.763}, "notes_on_the_results": {"cautions": ["In cells 1 and 4, some interpolated modes away from Γ are imaginary, and are left out."]}}, "minimum_thermal_conductivity": {"method": "Cahill and Pohl's formula, for comparison, with the speeds of sound from Voigt's averages of VASP's r²SCAN+rVV10 elastic constants. For those a learned potential proposed how the ions follow a strain.", "known_error": "For about 75 oxides and nitrides, the value at 300 K was a median 1.0 times the measured one, and 0.7 to 1.6 for eight in ten. Such cells' Young's moduli average about a fifth under the measured ones, so the speeds are probably a tenth low.", "longitudinal_and_transverse_speeds_km_per_s": [4.7, 2.43], "at_300_k_w_per_m_k": 0.81, "at_high_temperature_w_per_m_k": 0.89}, "thermodynamics": {"method": "Our harmonic sums over the same r²SCAN+rVV10 modes of our DFT code, at constant volume.", "known_error": "They weren't checked against measurements. They leave out anharmonicity, expansion, the glass transition and the configurational entropy.", "heat_capacity_j_per_g_k": {"100 K": 0.189, "150 K": 0.273, "200 K": 0.34, "250 K": 0.393, "300 K": 0.433, "400 K": 0.487, "500 K": 0.52, "600 K": 0.54}, "vibrational_entropy_at_300_k_j_per_k_and_mole_of_atoms": 20.2, "zero_point_energy_mev_per_atom": 73.0}, "vibrations": {"method": "Our sums over the same harmonic r²SCAN+rVV10 modes and Allen–Feldman diffusivities of our DFT code, with the cells pooled. A participation ratio is 1 where all atoms share a mode's energy equally.", "known_error": "They weren't checked against measurements. In four cells of various glasses, VASP's wavenumbers agreed within about 5 cm⁻¹ (root mean square). So small a cell describes the lowest band poorly, and overstates a localised mode's participation ratio.", "columns": ["per cent of the modes", "their mean diffusivity in mm²/s", "per cent of the conductivity at 300 K", "their mean participation ratio at Γ", "per cent of the infrared intensity at Γ, by the Born charges of every cell"], "by_wavenumber_per_cm": {"0 to 100": [12.1, 0.462, 23.9, 0.16, 1.5], "100 to 200": [16.8, 0.343, 23.9, 0.33, 6.4], "200 to 300": [14.7, 0.325, 18.4, 0.41, 8.1], "300 to 400": [13.6, 0.318, 14.9, 0.39, 11.0], "400 to 500": [10.4, 0.26, 8.1, 0.33, 11.5], "500 to 600": [7.4, 0.183, 3.4, 0.24, 11.3], "600 to 700": [8.5, 0.189, 3.3, 0.23, 16.7], "700 to 800": [8.3, 0.171, 2.3, 0.18, 18.7], "800 to 900": [6.5, 0.195, 1.6, 0.14, 11.5], "900 to 1000": [1.6, 0.104, 0.2, 0.06, 3.1], "1000 to 1100": [0.1, 0.031, 0.0, 0.02, 0.1]}}, "dielectric_response": {"method": "Perturbation theory in r²SCAN+rVV10 by our DFT code, on a shifted 2×2×2 mesh, with the ions' part from the harmonic modes at Γ. One soft mode can dominate that part in a cell, so these are medians over every cell.", "known_error": "These weren't themselves checked against measurements. In 356 oxide cells both constants were a median 2% above those of a method in VASP, whose static constant erred by about 25% against measured oxides. That one was 1.6 to 1.8 times too high for five of nine films with much La or Zr, and only 0.4 to 0.6 of the four highest measured constants, those of Nb₂O₅, SrTa₂O₆, LaLuO₃ and a bismuth borate.", "electronic_dielectric_constant": 3.14, "static_dielectric_constant": 12.6, "mean_born_charges_e": {"Al": 2.58, "Ba": 2.66, "Hf": 4.35, "O": -2.02, "Sr": 2.45}}, "run_times": ["r²SCAN+rVV10 relaxation, perturbation theory with a field and Allen–Feldman sums in our DFT code, 6 runs (98 to 101 atoms): 527 to 625 s each on 16 vCPUs (AMD EPYC)."]}